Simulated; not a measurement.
{"formula": "ZnTe", "space_group": "F-43m", "property": "point defect", "of": {"defect": "interstitial Zn"}, "method": {"name": "DD-RSH-CAM supercell at one k-point, with the atoms relaxed from where r²SCAN+rVV10 left them after a search in PBEsol, and corrected for its size, with r²SCAN+rVV10's changes of energy in a larger supercell of 128 atoms", "program": "VASP 6.6.1, with our DFT code for the band gap and the permittivities, and pydefect 0.10.1 for the correction", "known_error": "This sort of defect wasn't checked systematically, but donors' levels deeper than 0.1 eV were 0.4 eV from measured ones on average, and anion vacancies' 0.2 eV; those tests had no larger supercell and no relaxation in the hybrid."}, "notes": ["Charges from +2 to −2 were calculated, in a supercell of 54 atoms whose images lie 12.9 Å apart. There, at one mean-value k-point, away from Γ, VASP relaxed twelve defect structures with PBEsol, and then, with r²SCAN+rVV10, the best at each charge that the defect held. A relaxation stops, often at its first step in the second functional, once it is predicted to gain under 4 meV more in the first or 8 meV in the second, and that gain is counted. One that runs out of steps may have up to 50 meV left. The size correction (after Kumagai and Oba) uses a static permittivity of 10.3.", "Each charge's spin was chosen in PBEsol, at a k-point that splits degenerate levels, so a higher one may be the true one. Only the nearest neighbours are listed, so longer bonds may be left out.", "The remaining notes are on the crystal's structure and ground state.", "The gap in r²SCAN+rVV10 is typically 20 to 30% too narrow, by our tests.", "With spin–orbit coupling a gap in r²SCAN+rVV10 is usually too narrow, so it needn't be nearer the real one than the gap without."], "caution": "Some of these results are doubtful; see the notes after them.", "values": {"host_band_gap_eV": 2.8, "stable_charges": [2, 1, 0], "transition_levels": [{"charges": "+2/+1", "above_valence_band_eV": 1.4, "below_conduction_band_eV": 1.41}, {"charges": "+1/0", "above_valence_band_eV": 1.67, "below_conduction_band_eV": 1.13}], "capture_of_a_carrier": {"charge_before": 2, "captures": "electron", "zero_phonon_line_eV": 1.41, "relaxation_energy_eV": 0.36, "mean_phonon_energy_meV": null, "huang_rhys_factor": null, "classical_barrier_to_nonradiative_capture_eV": null, "emission_peak_if_radiative_eV": 1.05, "emission_width_at_300_K_eV": 0.32}}, "structure": {"cell": {"a": 6.082}, "sites": [["Zn", "4a", 0, 0, 0], ["Te", "4c", 0.25, 0.25, 0.25]], "relaxed_in": "r²SCAN+rVV10", "starting_structure": "a measured one from the Crystallography Open Database"}, "ground_state": {"method": "r²SCAN+rVV10", "program": "our DFT code", "energy_above_hull_meV_per_atom": 0, "magnetic_order": "none"}, "notes_on_the_results": {"notes": ["VASP then relaxed the perfect cell and five of the defect's structures in DD-RSH-CAM, on the same lattice but without dispersion forces. The perfect cell's atoms hardly moved. The valence-band top is the perfect cell's highest level, moved by r²SCAN's step from its k-point to the true top, and the gap of 2.8 eV is DD-RSH-CAM's by our DFT code. These values leave out spin–orbit coupling, which narrows the ground state's gap by 0.28 eV. DD-RSH-CAM's share of exact exchange falls from 100% at short range to 13% at long range, which is the inverse of the crystal's electronic permittivity, and is half way between at 0.4 Å.", "With r²SCAN+rVV10, VASP also relaxed the states that are stable or nearly so in a larger supercell, of 128 atoms whose images lie 17.2 Å apart, and corrected them likewise. That changed their energies by −0.04 eV at +2, −0.01 eV at +1 and −0.01 eV at 0. DD-RSH-CAM wasn't run in that cell, and its energies at those charges are given the same changes.", "As the Fermi level rises through the gap, the defect's charge goes from +2 to +1, then 0. (+2/+1) lies 1.40 eV above the valence-band top and 1.41 eV below the conduction-band bottom. (+1/0) lies 1.67 eV above the valence-band top and 1.13 eV below the conduction-band bottom. No negative state was found to be stable in the gap (though the crossing (0/−1) lies only 0.43 eV inside the conduction band).", "Counting from the valence-band top, the study from r²SCAN+rVV10's energies, in HSE06's gap of 2.3 eV, has (+2/+1) at 0.97 eV; (+1/0) at 1.19 eV. That puts (+2/+1) 1.35 eV and (+1/0) 1.13 eV below HSE06's conduction-band bottom.", "At a charge of +2, it has 4 Te at 2.67 Å and 6 Zn at 3.13 to 3.18 Å. At a charge of +1, with one unpaired electron and 45% of the atoms' spin on one Zn, it has 4 Zn at 2.75 Å and 6 Te at 3.03 to 3.09 Å. At a charge of 0, it has 4 Zn at 2.63 to 2.69 Å and 6 Te at 3.07 to 3.18 Å.", "The defect's own relaxation in DD-RSH-CAM gained 0.01 eV at +2, 0.03 eV at +1, 0.02 eV at 0, 0.03 eV at −1 and 0.04 eV at −2.", "At a charge of +2 the defect can capture an electron from the conduction-band bottom, which frees 1.41 eV. The atoms then rearrange, by 21.7 amu^½ Å in mass-weighted distance, and give 0.36 eV to phonons, so the emission peaks at 1.05 eV. Of that relaxation, 0.03 eV is the correction for the cell's size, mostly for the ions' polarisation beyond it. The motion and its forces are only those within the cell. An atom moves by 1.5 Å or more, so that distance is too long if a like site lies nearer. By the forces that set off that motion, the phonons' mean energy is 13 meV, and so the Huang–Rhys factor is 28. That makes the band 0.16 eV wide at half its height in the cold, and 0.32 eV at 300 K. The two states' parabolas cross 0.77 eV up, which is the classical barrier to capture without light. Any error in DD-RSH-CAM's gap passes into these energies. One pair of parabolas doesn't describe so long a move, so the phonons' energy, the Huang–Rhys factor and the barrier can't be trusted. This hybrid's light wasn't checked against measurement."]}, "run_times": {"this_property": ["Our DFT code, r²SCAN DFPT permittivity and Born charges with their ground state (2 atoms, 7×7×7 k-mesh, 7×7×7 k-mesh for the density and further k-points of its own for the field's response): 11 s on 4 vCPUs (AMD EPYC).", "Our DFT code, RPA@r²SCAN dielectric matrix at one q-point with its ground state (2 atoms, 2×2×2 k-mesh, 505 empty bands, 150 eV screening cutoff): 3 s on 4 vCPUs (AMD EPYC).", "Our DFT code, DD-RSH-CAM single point (2 atoms, 6×6×6 k-mesh): 6 s on 16 vCPUs (AMD EPYC).", "Our DFT code, DD-RSH-CAM's screened stand-in single point with band energies (2 atoms, 6×6×6 k-mesh, bands at 3 k-points): 15 s on 16 vCPUs (AMD EPYC).", "Our DFT code, r²SCAN single point, 2 runs (2 atoms): 4 s (6×6×6 k-mesh) and 5 s (9×9×9 k-mesh) on 4 vCPUs (AMD EPYC).", "Our DFT code, r²SCAN single point with band energies, 3 runs (2 atoms): from 3 s (6×6×6 k-mesh, bands at 9 k-points) to 4 s (6×6×6 k-mesh, bands at 45 k-points) on 4 vCPUs (AMD EPYC), summing to 10 s.", "Our DFT code, HSE06 single point with band energies (2 atoms, 6×6×6 k-mesh, bands at 3 k-points): 14 s on 16 vCPUs (AMD EPYC).", "Our DFT code, r²SCAN DFPT Γ-point phonons, permittivity and Born charges with their ground state (2 atoms, 7×7×7 k-mesh, 7×7×7 k-mesh for the density and further k-points of its own for the field's response): 13 s on 4 vCPUs (AMD EPYC).", "pydefect, finite-size charge corrections, 21 runs: 2 to 3 s each on 4 vCPUs (AMD EPYC), summing to 52 s.", "Its runs, timed or not, include those on the perfect crystal, and the semilocal search for the defect's structures."]}}